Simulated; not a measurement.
{"formula": "Ti5Ru6Al", "space_group": "Immm", "property": "electric field gradients and quadrupole couplings", "method": {"name": "r²SCAN", "program": "dft", "known_error": "In our tests on 74 crystals, 83 quadrupole couplings of various elements lay typically 10% from the measured ones, and within 25% four times in five, though small ones can be far off."}, "notes": ["The gradients are for atoms at rest. Vzz is the tensor's principal value of largest size. A coupling is the size of eQVzz/h, for the isotope's tabulated quadrupole moment Q (Stone, IAEA, INDC(NDS)-0833, 2021). A site's number counts its element's sites in the structure's order."], "caution": "Some of these results are doubtful; see the notes after them.", "structure": {"cell": {"a": 4.316, "b": 6.112, "c": 12.942}, "sites": [["Ti", "2a", 0, 0, 0], ["Ti", "4i", 0, 0, 0.3386], ["Ti", "4j", 0.5, 0, 0.1679], ["Ru", "4h", 0, 0.2531, 0.5], ["Ru", "8l", 0, 0.2488, 0.1677], ["Al", "2d", 0.5, 0, 0.5]], "relaxed_in": "r²SCAN", "starting_structure": "a calculated one from the Alexandria database"}, "values": {"sites": {"Ti1": {"Vzz_1e21_V_per_m2": -1.24, "asymmetry": 0.53, "isotope": "49Ti", "quadrupole_coupling_size_MHz": 7.43, "highest_NQR_line_MHz": 1.54}, "Ti2": {"Vzz_1e21_V_per_m2": 0.62, "asymmetry": 0.59, "isotope": "49Ti", "quadrupole_coupling_size_MHz": 3.7, "highest_NQR_line_MHz": 0.765}, "Ti3": {"Vzz_1e21_V_per_m2": 0.08, "asymmetry": 0.05, "isotope": "49Ti", "quadrupole_coupling_size_MHz": 0.483, "highest_NQR_line_MHz": 0.104}, "Ru1": {"Vzz_1e21_V_per_m2": 3.1, "asymmetry": 0.55, "isotope": "101Ru", "quadrupole_coupling_size_MHz": 34.5, "highest_NQR_line_MHz": 9.82}, "Ru2": {"Vzz_1e21_V_per_m2": -2.33, "asymmetry": 0.28, "isotope": "101Ru", "quadrupole_coupling_size_MHz": 26.0, "highest_NQR_line_MHz": 7.67}, "Al": {"Vzz_1e21_V_per_m2": 0.04}}}, "ground_state": {"method": "r²SCAN", "program": "dft", "energy_above_hull_meV_per_atom": 0, "magnetic_order": "none"}, "notes_on_the_results": {"notes": ["At Al, a coarser mesh of k-points changes the gradient by 24%.", "By Löwdin's projections, Al's p orbital along the axis of Vzz holds 0.82 electrons, and the two across it 0.82 each on average. These counts move charge from anions to cations, so they compare only between sites with like neighbours, and to about 0.03 electron. In our tests an imbalance of under 0.2 electron followed the gradient poorly.", "At Ti1, Ti2, Ti3, Ru1 and Ru2, a coarser mesh of k-points may change the gradient by up to a quarter, or by 0.04 × 10²¹ V/m² where it is small.", "At Al the asymmetry comes out as 0.75, with Vzz along c, and 27Al's coupling and highest NQR line as 0.138 and 0.038 MHz. Only Vzz is given as a value, and it shows only that the gradient is near zero, since in a metal so small a one may be mostly the k-mesh's noise."]}, "run_times": {"this_property": ["r²SCAN single point with electric field gradients, 2 runs (12 atoms): 10 s (540 k-points) and 20 s (1,125 k-points) on 16 vCPUs (AMD EPYC).", "r²SCAN single point (12 atoms, 540 k-points): 13 s on 16 vCPUs (AMD EPYC).", "Together these used 11 vCPU-minutes."]}}